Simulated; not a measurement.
{"formula": "P4S4", "space_group": "C2/c", "property": "relaxed structure and formation energy", "method": {"name": "r²SCAN+rVV10", "program": "dft", "known_error": "On crystals of molecules or chains in our tests, it missed measured formation enthalpies by 0.07 eV per atom and volumes by 3% on average. Its competing phases and elements may have used any of our builds. Put on one zero, their energies agreed within 0.13 meV per atom in nine of ten, but about one magnetic run in fifty ended in another state."}, "notes": ["The hull is built from a list of measured and predicted phases of these elements, in the same method. Most of those were relaxed by a learned potential and then loosely by DFT, which in a few left the potential's cell as it was.", "The cohesive energy is relative to free atoms, and not to free molecules.", "A label such as P1 counts that element's sites, in the structure's order.", "A real form can lie above another if it is made at high pressure or temperature. DFT can also misrank two forms, as r²SCAN puts rutile above anatase, and hcp Co above bcc.", "In a crystal of molecules, the gap in r²SCAN+rVV10 was typically 35 to 45% narrower than by G₀W₀ in our tests."], "structure": {"cell": {"a": 9.699, "b": 9.074, "c": 8.647, "beta": 102.92}, "sites": [["P", "8f", 0.001, 0.2011, 0.4363], ["P", "8f", 0.1523, 0.3864, 0.3727], ["S", "4e", 0, 0.05, 0.25], ["S", "4e", 0, 0.5381, 0.25], ["S", "8f", 0.1986, 0.2943, 0.166]], "relaxed_in": "r²SCAN+rVV10", "before_relaxation": {"source": "a measured one from the Crystallography Open Database", "space_group": "C2/c", "cell": {"a": 9.771, "b": 9.047, "c": 8.746, "beta": 102.67}, "sites": [["P", "8f", 0.0017, 0.2024, 0.4334], ["P", "8f", 0.1501, 0.3861, 0.37], ["S", "4e", 0, 0.0508, 0.25], ["S", "4e", 0, 0.538, 0.25], ["S", "8f", 0.196, 0.2945, 0.1657]]}}, "values": {"formation_energy_eV_per_atom": -0.158, "energy_above_hull_meV_per_atom": 24, "cohesive_energy_eV_per_atom": 3.47, "band_gap_eV": 2.17, "gap_is_direct": false, "least_direct_gap_eV": 2.23, "density_g_per_cm3": 2.26, "volume_Å3_per_atom": 23.18, "magnetic_order": "none", "dimensions_of_bonding": 0, "is_polar": false, "nearest_neighbours_Å": {"P–S": 2.11}, "neighbours": {"P1": "2 S at 2.11 and 2.12 Å (95° apart) and 1 P at 2.38 Å", "P2": "2 S at 2.11 and 2.12 Å (95° apart) and 1 P at 2.38 Å", "S1": "2 P at 2.11 Å (99° apart)", "S2": "2 P at 2.12 Å (99° apart)", "S3": "2 P at 2.11 and 2.12 Å (99° apart)"}, "lowest_mixture_of_other_formulas": [{"formula": "P4S3", "space_group": "Pnma", "share_of_atoms": 0.656, "formation_energy_eV_per_atom": -0.153, "structure_is_from": "the Materials Project"}, {"formula": "P4S7", "space_group": "P2_1/c", "share_of_atoms": 0.344, "formation_energy_eV_per_atom": -0.223, "structure_is_from": "the Materials Project"}], "energy_above_that_mixture_meV_per_atom": 19}, "measured": ["Measured at an unlisted temperature: a = 9.771 Å, b = 9.047 Å, c = 8.746 Å and β = 102.67° (Minshall and Sheldrick, Acta Crystallographica B 34, 1326, 1978; COD 2106562). The relaxed volume is 1.7% smaller. In the measured cell, the relaxed fractional coordinates put every atom within 0.03 Å of its measured place.", "Measured: density 2.22 g/cm³ (α, 290 K, monoclinic).", "Measured: density 2.26 g/cm³ (α).", "Measured on P4S4 (phase not stated): formation enthalpy -170.5 kJ/mol (298 K).", "Measured on P4S4 (phase not stated): formation enthalpy -170.5 kJ/mol, or -0.2209 eV/atom (298 K).", "Measured: volume 23.57 Å³/atom (diffraction)."], "notes_on_the_results": {"notes": ["DFT reaches this structure both by itself and after a learned potential has taken the relaxation's first steps. No distortion of lower symmetry was looked for, except any that an order of spins or orbitals brings, so the crystal may be unstable against one.", "The strongest bonds, judged by their lengths, form separate P₄S₄ groups, and the shortest contact between those is S–S at 3.34 Å.", "The formation energy is relative to black P (measured enthalpies usually start from red P or else from white P, which lies higher) and orthorhombic S₈.", "The crystal lies 24 meV per atom above another structure of this formula, one built by analogy with a form of PSe, in space group P2_1/c, whose strongest bonds, judged by their lengths, form chains. That structure has a formation energy of −0.182 eV per atom and 24.0 Å³ per atom, and is listed with 32 atoms in its primitive cell. On its own mesh of k-points, that structure's gap is 2.5 eV in r²SCAN+rVV10.", "No moments survive from a start with parallel spins.", "The band gap is indirect, from Γ to a point near k = (0, 0.57, 0). The least direct gap lies at Γ. Here k is in the reciprocal axes of the conventional cell."]}, "run_times": {"relaxation_and_ground_state": ["r²SCAN+rVV10 single point, 2 runs (16 atoms, spin-polarised): 9 s (30 k-points) and 14 s (24 k-points) on 4 vCPUs.", "r²SCAN+rVV10 relaxation, 4 runs (16 atoms): from 7 s (18 k-points, 4 steps) to 25 s (24 k-points, 10 steps) on 4 vCPUs (Intel Xeon), summing to 66 s.", "r²SCAN+rVV10 relaxation (16 atoms, 147 k-points, 2 steps): 9 s on 16 vCPUs (AMD EPYC).", "r²SCAN+rVV10 single point with band energies (16 atoms, 30 k-points, bands at 79 k-points): 11 s on 16 vCPUs (Intel Xeon).", "r²SCAN+rVV10 single point with band energies, 2 runs (16 atoms, 30 k-points): 9 s (bands at 20 k-points) and 15 s (bands at 15 k-points) on 4 vCPUs.", "Together these used 13 vCPU-minutes."]}}